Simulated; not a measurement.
{"formula": "NbSeSCl2", "space_group": "P-1", "property": "band gap", "method": {"name": "HSE06, without phonons or spin–orbit coupling, but for the values that name the coupling", "program": "dft", "known_error": "We have no test on such crystals, and in our tests on other compounds of early transition metals HSE06 was usually wider than the measured gap, mostly an edge of absorption, by 0.4 to 1.0 eV."}, "notes": ["HSE06's band edges were sought on its k-mesh, at points where the ground state's bands lie at or near their edges, and where its own levels pointed to a narrower gap. So a place that symmetry doesn't fix is usually taken from those bands, and is only rough.", "Coordinates of k are in the reciprocal axes of the conventional cell."], "structure": {"cell": {"a": 6.29, "b": 6.442, "c": 7.3, "alpha": 67.18, "beta": 67.19, "gamma": 60.82}, "sites": [["Nb", "2i", 0.1275, 0.2433, -0.0001], ["Se", "2i", 0.0754, 0.6003, 0.6644], ["S", "2i", 0.2535, 0.4619, 0.1281], ["Cl", "2i", 0.1707, 0.9802, 0.7809], ["Cl", "2i", 0.4155, 0.8526, 0.2197]], "relaxed_in": "r²SCAN+rVV10", "starting_structure": "a calculated one, made by putting other elements into a structure from the Materials Project or the Crystallography Open Database and relaxing it with the learned potential PET-OMat"}, "values": {"band_gap_eV": 2.27, "gap_type": "indirect", "valence_top_at": "zone-boundary point k = (0, 0.5, 0.5)", "conduction_bottom_at": "Γ", "least_direct_gap_eV": 2.42, "least_direct_gap_at": "near k = (0.1, 0.57, 0.44)", "band_gap_with_spin_orbit_eV": 2.27}, "ground_state": {"method": "r²SCAN+rVV10", "program": "dft", "energy_above_hull_meV_per_atom": 1, "band_gap_eV": 1.53, "magnetic_order": "none"}, "notes_on_the_results": {"notes": ["Spin–orbit coupling doesn't change the gap in r²SCAN on this structure, and so is taken not to change HSE06's."]}, "run_times": {"this_property": ["HSE06 single point with band energies (10 atoms, 48 k-points, bands at 6 k-points): 17 s on 16 vCPUs (Intel Xeon).", "r²SCAN single point, 2 runs (10 atoms): 6 s (48 k-points) and 21 s (180 k-points) on 4 vCPUs (AMD EPYC).", "r²SCAN single point with band energies, 3 runs (10 atoms, 48 k-points): from 12 s (bands at 15 k-points) to 25 s (bands at 197 k-points) on 4 vCPUs (Intel Xeon), summing to 50 s.", "r²SCAN+SOC single point with band energies (10 atoms, 48 k-points, with a search for the band edges over many further k-points): 19 s on 16 vCPUs (Intel Xeon).", "Together these used 15 vCPU-minutes.", "Of these, the runs added for a study of the band edges with spin–orbit coupling (methods run: r²SCAN, r²SCAN+SOC) used 10 vCPU-minutes.", "A calculation may also rest on runs that weren't added for it."]}}